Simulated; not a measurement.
{"formula": "Ca5PdPt2", "space_group": "I4/mcm", "property": "optical response and colour of a metal", "method": {"name": "r²SCAN", "program": "dft", "known_error": "In our tests on 21 metals, its reflectance near 633 nm missed the measured one by 4 percentage points in the median, but by 19 to 28 in copper, TiN and AuAl₂, and in an earlier test by 38 in VN."}, "notes": ["The spectrum is that of independent particles, without local fields or spin–orbit coupling. The free electrons' damping isn't calculated, but taken as 0.1 eV. The transitions between bands are smeared by 0.1 eV, and their lifetimes, which would smooth peaks and dips, are left out.", "A reflectance is a flat surface's at normal incidence, and the colour is that of its mirror reflection in daylight. They and ε are means over polarisations. The film is free-standing and has that mean ε, and the sunlight is AM1.5G. The sphere is far smaller than the wavelength, and a value for a range is a mean over photon energy.", "The lowest plasmon is taken as the first energy at which ε₁ rises through zero with an ε₂ under 2, or under 5 if that zero is sharp. The strongest peak of energy loss can lie far higher. Over 8 eV ε₁ often grazes zero, so the plasmon can be many eV wide, and another zero could have counted. Its energy hasn't been tested against measurement."], "structure": {"cell": {"a": 7.643, "c": 14.126}, "sites": [["Ca", "4c", 0, 0, 0], ["Ca", "16l", 0.1715, 0.6715, 0.1394], ["Pd", "4a", 0, 0, 0.25], ["Pt", "8h", 0.3732, 0.8732, 0]], "relaxed_in": "r²SCAN", "starting_structure": "a calculated one from the Alexandria database"}, "values": {"unscreened_plasma_energy_of_free_electrons_eV": 2.48, "least_unscreened_plasma_energy_over_polarisations_eV": 2.29, "polarisation_of_plasmon_and_onset": "along c", "lowest_plasmon_eV": 9.62, "interband_onset_eV": null, "reflectance_percent": {"450 nm": 45, "550 nm": 49, "633 nm": 57, "650 nm": 57}, "permittivity_at_633_nm": {"ε1": -5.4, "ε2": 13}, "interband_ε2": {"0.5 eV": 64, "0.75 eV": 40, "1 eV": 28, "1.25 eV": 19, "1.5 eV": 14, "2 eV": 12, "3 eV": 6.7, "5 eV": 4.9}, "plasmonic_quality_−ε1/ε2_at_633_nm": 0.42, "colour_CIELAB": {"L*": 76, "a*": 6, "b*": 6, "C*": 9}, "sunlight_absorbed_by_an_opaque_piece_percent": 44, "daylight_through_a_10_nm_film_percent": 41, "width_of_hyperbolic_range_eV": 0.0, "absorption_of_a_small_sphere_in_water_um2_per_um3": {"400 to 700 nm": 29, "700 to 1350 nm": 7.9}, "mean_interband_ε2_from_800_to_2500_nm": 30}, "ground_state": {"method": "r²SCAN", "program": "dft", "energy_above_hull_meV_per_atom": 7, "magnetic_order": "none"}, "notes_on_the_results": {"notes": ["The free electrons' plasma energy is 2.48 eV (2.3 across c and 2.8 along c). The plasmon is given for light polarised along c, where the crystal conducts best. That polarisation's ε₁ first rises through zero at 2.37 eV, but with an ε₂ of 7.0 that is too damped to count as a plasmon. The lowest zero that is sharp, or has little loss, is the plasmon at 9.62 eV.", "For light polarised along c, the ε₂ of the transitions between bands is already over 1 at 0.3 eV, the lowest energy that is looked at, so no onset is given. A clear window, in which it stays under 1 just above the plasmon, is looked for only where the plasmon lies under 5 eV.", "Between 0.5 and 5 eV, a small sphere of it in water absorbs with its most prominent peak at 4.60 eV, where its cross-section for each volume is 103 μm² per μm³ and ε is −2.1 + 3.7i for the polarisation that absorbs most. The sphere's plasmon needs ε₁ near −3.5 and a small ε₂.", "From 3.29 eV to 3.65 eV, ε₁ is negative for one polarisation and positive for another, and that is the widest of several such stretches. But to count as hyperbolic it has to be larger in size than ε₂ in both, and no such range is 0.05 eV wide. Within that stretch it comes nearest at 3.56 eV, where ε is −0.23 + 6.5i across c and 0.19 + 5.6i along c."]}, "run_times": {"this_property": ["r²SCAN single point with independent-particle optics (16 atoms, 147 k-points, 300 bands, k·p interpolation between the k-points): 4.2 min on 4 vCPUs (AMD EPYC)."]}}